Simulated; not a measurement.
{"formula": "KCuRuF6", "space_group": "C2", "property": "magnetic ground state among collinear orders", "method": {"name": "r²SCAN", "program": "dft", "known_error": "On insulators without a U in our tests, it told rightly whether a magnet has a net moment or is an antiferromagnet in 124 of 135, missed measured ordered moments by 0.4 μB on average, and gave an order to 9 of 22 that really have none. Its competing phases and elements may have used any of our builds. Put on one zero, their energies agreed within 0.13 meV per atom in nine of ten, but about one magnetic run in fifty ended in another state."}, "notes": ["The moments are spins alone, and a site's is that within a sphere whose radius is about 0.4 of its atom's shortest bond. That holds only a third to three quarters of a 4d or 5d ion's spin.", "A label such as F1 counts that element's sites, in the structure's order."], "caution": "Some of these results are doubtful; see the notes after them.", "values": {"magnetic_order": "ferromagnetic", "kind_of_order_is_decided_in_this_method": false, "net_moment_μB_per_formula_unit": 2.0, "magnetisation_T": 0.16, "site_moments_μB": {"Cu": 0.64, "Ru": 0.74, "F1": 0.05, "F3": 0.05, "F2": 0.05}, "list_of_orders_from_another_structure_or_filling": [{"order": "spins opposed in none of the Cu–Ru pairs at 3.05 Å, none at 3.15 Å and all of the Cu–Cu pairs at 5.69 Å", "energy_meV_per_magnetic_atom": 0.0}, {"order": "parallel spins", "energy_meV_per_magnetic_atom": 0}, {"order": "spins opposed in all of the Cu–Ru pairs at 3.05 Å, none at 3.15 Å and all of the Cu–Cu pairs at 5.69 Å", "energy_meV_per_magnetic_atom": 5.1}, {"order": "Cu opposed to Ru (spins opposed in all of the Cu–Ru pairs at 3.05 Å, all at 3.15 Å and none of the Cu–Cu pairs at 5.69 Å) (0.5 μB on Ru)", "energy_meV_per_magnetic_atom": 38}]}, "structure": {"cell": {"a": 5.593, "b": 8.99, "c": 5.693, "beta": 92.37}, "sites": [["K", "2a", 0, 0, 0], ["Cu", "2b", 0, 0.6849, 0.5], ["Ru", "2b", 0, 0.3458, 0.5], ["F", "4c", 0.1344, 0.5169, 0.6899], ["F", "4c", 0.1537, 0.2016, 0.7088], ["F", "4c", 0.1891, 0.8354, 0.6684]], "relaxed_in": "r²SCAN", "starting_structure": "a calculated one from the Alexandria database"}, "ground_state": {"method": "r²SCAN", "program": "dft", "energy_above_hull_meV_per_atom": 52}, "notes_on_the_results": {"notes": ["By their coarse meshes of k-points, the list's energies can be several meV off.", "The runs in the list of orders had another structure, spin state or filling of the orbitals than the ground state, so their energies don't measure the coupling of its spins.", "The crystal's relaxation began in space group P312 with 9 atoms in the primitive cell, and didn't keep that symmetry.", "The magnetic order is undecided, since the lowest states are too close to rank with confidence. One of them has opposed spins and no net moment, and the values are for another.", "This is the lowest state found from 21 collinear starts. The list's distances and energies, per Cu or Ru atom, are from rougher runs with fewer k-points, on one structure close to the final one. With the two compared states relaxed and with the full k-points, the best other state lies within 0.1 meV per Cu or Ru atom of it. The list leaves out further states, from +5.1 up.", "The starting structure's symmetry leaves electrons in a partly filled degenerate level, so strains that split it were tried too, and led to this state.", "Parallel spins gain 128 meV per Cu or Ru atom on leaving the crystal's symmetry, under which the electrons share a degenerate level's orbitals equally. That comes from filling some of those orbitals rather than others, together with the distortion, and mostly from the filling if the atoms hardly move.", "Without a U, the gap in r²SCAN of a compound with moments on an open d shell can be several times too narrow.", "The ground state leaves out spin–orbit coupling, which is strong on Ru, and can change or remove the moments, and with them the order and any gap."]}}